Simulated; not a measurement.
{"step": "TaI5* → TaI4* + I*", "covered_by": "N(CH3)2*, 6 in the cell, or 3.9 a nm²", "face": "TaSi₂(10-12)", "about": "Part of a network of reactions for the thermal atomic layer deposition of TaSi2 on itself. The slab was cut from the crystal at rev-vdW-DF2's lattice (a = 4.800, c = 6.586 Å), and is 7.6 Å thick, with its lowest 52% of atoms held and Si outermost. In rev-vdW-DF2 it had the lowest surface energy of 24 endings of 6 low-index faces that aren't polar, each in its smallest cell, at chemical potentials midway between those of the film's equilibria with its two neighbouring solids. In rev-vdW-DF2's tests of this slab with Cl, CO and an adatom, a finer k-mesh than the energies' moved an energy of adsorption by up to 0.009 eV (0.6%), a wider cell (where the site was the same) by 0.01 eV (0.7%), and more held layers by 0.06 eV (3.8%), where the percentages are of those energies' mean size.", "method": "Plane-wave PAW DFT in our DFT code. rev-vdW-DF2 made the structures and vibrations, from starts that learned potentials proposed, and r²SCAN+rVV10, optB88-vdW and RPBE are single points on those structures. optB88-vdW is close kin to rev-vdW-DF2, so their agreement shows little. RPBE has no dispersion, so it binds large fragments too weakly, to the slab and to each other. A star marks what is adsorbed. Energies are electronic, with no zero-point energy unless they say so. PET-MAD ran with D3 dispersion. The slab is Ta27Si60, with its lowest 45 atoms held, in a cell of 1.53 nm² by 30 Å, with a dipole correction. Its k-mesh is 2×2 shifted for structures and 3×3 shifted for energies, which are extrapolated from a Gaussian smearing of 0.2 eV. Each energy had a search for lower electronic states. rev-vdW-DF2's also tested for a magnet, and the other methods have spin only where it found one. In a bond or a structure the slab's atoms are marked (s) and the layer's (l), and z is from the slab's highest atom under the layer alone. Atoms count as bonded within 1.22 times the sum of their covalent radii plus 0.1 Å, and hollows of different stacking aren't told apart. Wavenumbers are with the slab held still, so by the reduced mass the stretch of a bond to one of its atoms is too low, by up to about half where that atom is much the lighter. The layer is held still too, so the stretch of a heavy atom's bond to one of its light atoms can be several times too low. The layer's copies are spectators, and whatever the equation names is added to them. Every structure has that same count, which stay whole on the slab but are arranged anew, and its energy is taken against the layer alone, as its own search arranged it, which needn't be the lowest way. What is added can squeeze the spectators into the rest of a small cell, which can cost more than on a wide face at this coverage. Only a metal atom that is added, bare or in a complex, may bond to spectators, and not if one of its ligands is their like. Any other bond to one counts as another species, and so as another step. Whether such a layer would form, or last at a process's temperature, isn't tested here. Each reactant and product is at its lowest found, in a cell of its own with the whole layer. But TaI5* was sought by landing the free molecule, so a lower form may lie behind a barrier. A path may pass through such a form, and the values still count from the given one.", "the_layer_alone_in_rev-vdW-DF2": {"copies_by_their_bonds": {"N to 1 Si and 1 Ta": 3, "N to 1 Si": 3}}, "search": "The learned potential PET-MAD began 18 scans and 40 guesses with the bonds half made, tried tops in 80 further arrangements of the spectators, and refined the lowest. A further search put DFT's top on the clean face among the spectators. DFT tried only the lowest few paths, and a lower one may exist. Moves between sites, of the spectators too, are taken to be faster than the step.", "known_errors": ["Against 15 barriers of small molecules on Ru, Rh, Ir and NiAl, derived from measurements (three are those of functionals that match molecular beams, one of them RPBE), the mean absolute error was 0.41 eV (46% of the mean size) in rev-vdW-DF2, 0.50 (55%) in r²SCAN+rVV10, 0.35 (39%) in optB88-vdW and 0.16 (18%) in RPBE. On average rev-vdW-DF2 put the 7 from the gas 0.56 eV (77%) too low, the 5 splittings on the surface 0.29 eV (31%) too low and the 3 recombinations 0.28 eV (22%) too high. In rev-vdW-DF2, 29 differences between them of over 0.2 eV (0.87 on average) were 58% off, and 86% had the right sign. So rev-vdW-DF2 missed our pass mark (0.2 eV and 25%, with differences under 50% off and 85% right in sign). RPBE met it. Trends between faces are barely tested. No measured case had a halogen, a precursor or a large ligand, or was on Mo or a silicide.", "In all 26 whole reactions that were checked against tabulated enthalpies (of metal halides, carbonyls and RuO₄), all four methods put the way from the gaseous precursor to the film too far uphill, by a mean 1.6 to 1.9 eV a molecule (47% to 57% of the mean size). Their spread doesn't show this error, and how it's shared among the steps is unknown.", "That check is of clean faces. Among spectators only two values were checked, water's binding among O on Ru and CO's barrier to burning among O on Rh (with 0.44 of a layer, against the measured 0.5), and the mean absolute error was 0.18 eV (20% of the mean size) in rev-vdW-DF2, 0.33 (37%) in r²SCAN+rVV10, 0.18 (21%) in optB88-vdW and 0.27 (30%) in RPBE. These are too few for a pass.", "A lower arrangement may exist. A fragment that is no step's reactant has seldom had such a start.", "Of 161 random states and tops on covered faces, a search twice as long from another seed found one lower by over 0.1 eV for 29 (18%), by 1.12 eV at most, and only a higher one for 25. It found one for 1 of the 2 that had none.", "In 14 random cases with no spin in the narrower cells, VASP's r²SCAN+rVV10 gave the saddles' heights over their two ends within 0.008 eV of this program's on average (1.0% of their mean size), and 0.04 eV at worst."], "outcome": "The top is a saddle that was converged on DFT's forces, with a negative curvature along its mode. DFT relaxations from its two sides gave the structures before and after it. Those could stop at 0.05 eV/Å, so either may be a shelf and no true minimum.", "top_above_the_reactants_eV": {"covered": {"rev-vdW-DF2": 0.47, "r²SCAN+rVV10": 0.26, "optB88-vdW": 0.5, "RPBE": 1.52, "range": "1.26 eV, 183% of their mean size (0.24 eV without RPBE)"}, "clean": {"rev-vdW-DF2": 0.16, "r²SCAN+rVV10": 0.17, "optB88-vdW": 0.12, "RPBE": 0.13}}, "top_above_the_free_molecule_eV": {"covered": {"rev-vdW-DF2": -0.39, "r²SCAN+rVV10": -0.7, "optB88-vdW": -0.61, "RPBE": 1.57, "range": "2.27 eV, 278% of their mean size (0.31 eV without RPBE)", "signs": "differ, but only by RPBE's"}, "clean": {"rev-vdW-DF2": -2.68, "r²SCAN+rVV10": -2.73, "optB88-vdW": -2.49, "RPBE": -0.68}}, "rise_of_the_top_from_the_clean_face_eV": {"rev-vdW-DF2": 2.29, "r²SCAN+rVV10": 2.03, "optB88-vdW": 1.88, "RPBE": 2.25, "range": "0.41 eV, 19% of their mean size (0.41 eV without RPBE)", "signs": "agree"}, "rates": {"about": "By transition-state theory, at kT/h over the highest in free energy of the top and the two sides, with no tunnelling, diffusion or count of equivalent paths. Where two fragments meet, a constant is per site, and is to be multiplied by both coverages. The adsorbate's atoms vibrate harmonically on a rigid slab, with imaginary modes and those under 50 cm⁻¹ raised to that, which understates the entropy of what is loosely bound. They leave out the layer's own vibrations and the entropy of its arrangements. The products apart have no energy here, so no rise to them is counted.", "°C": [200, 300, 400], "forward": {"rev-vdW-DF2_zero_point_change_to_the_top_eV": -0.01, "rev-vdW-DF2_prefactor_over_the_top_at_300_°C_per_s": "4.0e+12", "log10_rate_constant_per_s": {"rev-vdW-DF2": [7.7, 8.5, 9.2], "r²SCAN+rVV10": [9.9, 10.4, 10.7], "optB88-vdW": [7.3, 8.3, 8.9], "RPBE": [-3.5, -0.7, 1.3], "range": [13.4, 11.1, 9.4], "range_without_RPBE": [2.6, 2.1, 1.8]}}, "from_the_gas": {"about": "Of an ideal gas that is trapped at every collision, and then either leaves or takes this step, on 15 sites a nm². It assumes a free way to where the path begins, which may be a ready hole in the layer, so the real chance may be orders of magnitude lower.", "collisions_per_site_and_s_at_10_Pa": [2800.0, 2600.0, 2400.0], "log10_chance_per_collision_if_the_way_in_is_free": {"rev-vdW-DF2": [-1.6, -2.1, -2.5], "r²SCAN+rVV10": [0.0, -0.1, -0.4], "optB88-vdW": [-0.1, -0.4, -0.9], "RPBE": [-22.5, -19.4, -17.2], "range": [22.5, 19.3, 16.8], "range_without_RPBE": [1.6, 2.0, 2.1]}}}, "in_rev-vdW-DF2": {"apart": {"TaI5*": "it lies clear of the slab", "I*": "I to 1 Si and 1 Ta"}, "along_the_path": {"before": {"eV_against_the_top_on_the_structures_mesh": -0.42, "parting_Ta1–I4_Å": 2.75, "bonded": "it lies clear of the slab"}, "top": {"eV_against_the_top_on_the_structures_mesh": 0.0, "parting_Ta1–I4_Å": 3.15, "bonded": "I to 1 Si and 1 Ta"}, "after": {"eV_against_the_top_on_the_structures_mesh": -0.24, "parting_Ta1–I4_Å": 4.58, "bonded": "I to 1 Si and 1 Ta"}}, "at_the_top": {"bonds_to_the_slab_Å": {"I4–Si(s)": [2.92], "I4–Ta(s)": [3.34]}, "own_bonds_Å": {"Ta1–I2": 2.67, "Ta1–I3": 2.69, "Ta1–I4": 3.15, "Ta1–I5": 2.65, "Ta1–I6": 2.66}, "bader_charge_e": -0.51, "bader_charges_e": {"Ta1": 1.51, "I2": -0.38, "I3": -0.42, "I4": -0.42, "I5": -0.4, "I6": -0.4}, "work_function_eV": {"the_layer_alone": 3.4, "with_it": 4.39}, "moment_of_the_cell_μB": 1.03, "wavenumbers_cm-1": "43i 12 16 20 27 33 37 44 53 61 66 72 76 85 149 179 199 202", "to_the_nearest_spectators_Å": ["I4–H(l) 2.86", "I4–H(l) 2.93", "I4–H(l) 2.97"], "structure_Å": "Ta1 0.00 0.00 4.70; I2 -0.69 0.55 7.22; I3 -2.19 1.21 3.73; I4 0.46 -0.60 1.64; I5 0.05 -2.63 5.04; I6 2.41 1.10 4.84; Ta(s) 0.74 -1.91 -1.41; Si(s) 1.64 0.62 -0.73; H(l) -2.37 -0.98 1.47; H(l) 0.67 2.23 2.40; H(l) 0.14 -3.54 1.37"}}, "notes": ["TaI5* is bound differently on the clean face (Ta to 5 Si and 2 Ta; I to 1 Si (×2); I to 1 Ta (×2)), so the two faces' values are of unlike states.", "On the clean face, the saddle's mode hardly changes the reacting Ta–I distance, so it's mainly another motion, such as a turn, a slide or an approach to the slab.", "The two faces' tops are bound in unlike ways, so their difference includes a change of path."], "doubts": ["Some of these results are doubtful; see the notes after them."], "notes_on_the_results": {"doubts": ["In rev-vdW-DF2 1 of 6 starts of TaI5* didn't stay as they were. The lowest of those became TaI3* + 2 I*, 1.98 eV above the given state, which may be short-lived.", "On PET-MAD 7 of 56 starts of TaI5* broke up, so it may split where it reaches the slab, as most of those starts put it in a ready hole in the layer. Its state is only the lowest that stayed whole.", "In rev-vdW-DF2 1 of 5 starts of TaI5* on the clean face didn't stay as they were. The lowest of those became TaI4* + I*, 0.22 eV above the given state, which may be short-lived.", "I* on the clean face moves an atom of the slab by 1.39 Å, so it doesn't simply lie on the face as that was cut.", "The top, with the layer, moves an atom of the slab by about 0.79 Å, so it doesn't simply lie on the face as that was cut."]}, "run_times": ["a search for a fragment's layers with the learned potential PET-MAD (195 atoms): 5,855 s on 16 vCPUs (Intel Xeon).", "anneals by molecular dynamics, and relaxations with a learned potential, and not DFT (141 atoms): 106 s on one shared H100.", "relaxations with a learned potential, and not DFT (141 atoms): 1 s on one shared H100.", "rev-vdW-DF2 relaxation of a slab in our DFT code, 5 runs (141 atoms): 194 to 477 s each on 16 vCPUs (AMD EPYC).", "rev-vdW-DF2 single point on a slab in our DFT code, with a search for lower electronic states, 3 runs (141 atoms): 65 to 1,121 s each on 16 vCPUs (AMD EPYC, Intel Xeon).", "a search for a fragment's poses with the learned potential PET-MAD (93 atoms): 1,154 s on 16 vCPUs (AMD EPYC).", "a search for a step's saddles with the learned potential PET-MAD, 3 runs (93 to 147 atoms): 589 to 1,795 s each on 16 vCPUs (AMD EPYC, Intel Xeon).", "a search for a fragment's poses among spectators with the learned potential PET-MAD (147 atoms): 2,545 s on 16 vCPUs (Intel Xeon).", "rev-vdW-DF2 search for a saddle and its ends in our DFT code, with the learned potential PET-MAD choosing the steps (147 atoms): 2,485 s on 16 vCPUs (AMD EPYC).", "r²SCAN+rVV10 single point on a slab in our DFT code, with a search for lower electronic states (141 atoms): 300 s on 16 vCPUs (AMD EPYC).", "optB88-vdW single point on a slab in our DFT code, with a search for lower electronic states (141 atoms): 240 s on 16 vCPUs (Intel Xeon).", "RPBE single point on a slab in our DFT code, with a search for lower electronic states (141 atoms): 92 s on 16 vCPUs (Intel Xeon).", "rev-vdW-DF2 single point on a slab in our DFT code, with a search for lower electronic states (147 atoms): 247 s on 32 vCPUs (AMD EPYC).", "r²SCAN+rVV10 single point on a slab in our DFT code, with a search for lower electronic states (147 atoms): 533 s on 32 vCPUs (AMD EPYC).", "optB88-vdW single point on a slab in our DFT code, with a search for lower electronic states (147 atoms): 254 s on 32 vCPUs (AMD EPYC).", "RPBE single point on a slab in our DFT code, with a search for lower electronic states (147 atoms): 199 s on 32 vCPUs (AMD EPYC).", "rev-vdW-DF2 force constants of an adsorbate by finite differences in our DFT code (147 atoms): 1,516 s on 16 vCPUs (AMD EPYC)."]}